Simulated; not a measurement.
{"property": "segregation of a dopant, solute or vacancy to a planar fault", "host": "Pt", "host_structure": "fcc", "fault": "coherent twin boundary on (1 1 1)", "guest": "S on a site of Pt", "series": ["Guests on sites of Pt at the coherent twin boundary on (1 1 1) in fcc Pt"], "definition": "A segregation energy is that of the cell with the guest at a site, less that with it at the reference, 9.1 Å from the fault's middle. A negative one means that the fault binds the guest.", "method": "r²SCAN, with plane waves and PAW, in a fixed periodic cell of 192 sites, in which the faults lie 18 Å apart and the guest 9.7 Å from its images. The learned potential PET-MAD, which knows no charge, relaxed 15 starts, with the guest or its neighbours pushed off each site. r²SCAN relaxed every atom, from each ideal site and from a form off it, keeping each start's symmetry. The plane waves faded out smoothly about a cutoff of 570 eV, with Gaussian smearing of 0.2 eV, and energies are taken to zero width. It was relaxed on 4×4×1 k-points, and its energy is on 7×7×2. The DFT code's search for lower electronic states ran on each final structure, on the coarser mesh, and included magnetic ones. PBEsol and RPBE repeated the main sites as single points on r²SCAN's structures, at 330 and 330 eV. The structures were scaled by 0.994 for PBEsol and 1.013 for RPBE, which brings the pure host to that functional's own volume. There is no spin–orbit coupling, and no vibration or temperature. Neighbours are listed out to 3.40 Å, or to 1.22 times the nearest one's distance if that is more.", "known_errors": "No segregation energy has been checked directly. The changes that they imply in an intrinsic fault's energy missed their check against four measured alloys of Cu and Ag, with 5 to 10% of solute: all fell, as measured, but the median error was 75% (8 mJ/m²), and the three of Cu fell too far. Wider or longer cells, or denser k-meshes, moved the energies of ten substitutional solutes in nonmagnetic elemental metals by 0.005 eV (5%) on average, and at most by 0.02. Larger cells weren't tried in compounds. A search with three times the starts and no symmetry changed one of 13 cases drawn at random, none of them an interstitial, by over 0.01 eV. That was Ni in TiN, by 0.06, which can leave its site in several directions. A metal's expansion is an estimate, corrected by the finer mesh's stress and a guessed stiffness, and can differ by 0.05 Å from its relaxed structure's.", "doubts": ["Some of these results are doubtful; see the notes after them."], "segregation_energy_on_the_site_nearest_the_fault's_middle_eV": {"r2SCAN": -0.153, "PBEsol": -0.106, "RPBE": -0.127}, "agreement": "The methods agree on the sign. They span 0.047, or 37% of their mean size.", "sites": [{"height_ang": 0.0, "segregation_energy_eV": {"r2SCAN": -0.153, "PBEsol": -0.106, "RPBE": -0.127}, "r2SCAN": {"without_the_guest": {"stacking": "hexagonal", "neighbours_ang": "6 Pt at 2.787, 6 Pt at 2.808", "bader_charge_e": -0.01}, "neighbours_ang": "2 Pt at 2.326, 2 Pt at 2.333, 1 Pt at 2.904, 2 Pt at 2.977, 2 Pt at 3.103, 1 Pt at 3.243, 2 Pt at 3.324", "move_off_the_site_ang": 0.77, "bader_charge_e": -0.04, "segregation_on_the_coarser_mesh_eV": -0.156}}, {"height_ang": -2.3, "segregation_energy_eV": {"r2SCAN": -0.078, "PBEsol": -0.031, "RPBE": -0.068}, "r2SCAN": {"without_the_guest": {"stacking": "cubic", "neighbours_ang": "9 Pt at 2.786, 3 Pt at 2.808", "bader_charge_e": 0.0}, "neighbours_ang": "2 Pt at 2.263, 1 Pt at 2.272, 2 Pt at 2.917, 2 Pt at 2.925, 2 Pt at 2.933, 2 Pt at 3.390", "move_off_the_site_ang": 0.76, "bader_charge_e": -0.03, "segregation_on_the_coarser_mesh_eV": -0.082}}, {"height_ang": -4.57, "segregation_energy_eV": {"r2SCAN": -0.049}, "r2SCAN": {"without_the_guest": {"stacking": "cubic", "neighbours_ang": "12 Pt at 2.786", "bader_charge_e": 0.0}, "neighbours_ang": "1 Pt at 2.241, 2 Pt at 2.404, 2 Pt at 2.454, 2 Pt at 2.963, 2 Pt at 3.219, 2 Pt at 3.259", "move_off_the_site_ang": 0.77, "bader_charge_e": -0.04, "segregation_on_the_coarser_mesh_eV": -0.054}}, {"height_ang": -6.85, "segregation_energy_eV": {"r2SCAN": 0.001}, "r2SCAN": {"without_the_guest": {"stacking": "cubic", "neighbours_ang": "12 Pt at 2.787", "bader_charge_e": 0.0}, "neighbours_ang": "3 Pt at 2.268, 2 Pt at 2.899, 2 Pt at 2.915, 2 Pt at 2.920, 2 Pt at 3.386, 1 Pt at 3.397", "move_off_the_site_ang": 0.77, "bader_charge_e": -0.02, "segregation_on_the_coarser_mesh_eV": -0.004}}, {"height_ang": -9.12, "role": "the reference", "stands_at_eV": 0.0, "r2SCAN": {"without_the_guest": {"stacking": "cubic", "neighbours_ang": "12 Pt at 2.787", "bader_charge_e": 0.0}, "neighbours_ang": "4 Pt at 2.339, 1 Pt at 2.896, 3 Pt at 2.920, 1 Pt at 3.266, 2 Pt at 3.310, 2 Pt at 3.329", "move_off_the_site_ang": 0.74, "bader_charge_e": -0.04}}], "change_in_the_fault's_energy_for_each_percent_of_those_sites_mJ_per_m2": {"about": "It's an estimate for dilute guests spread at random, with no segregation. One part sums the energies on the 5 atomic planes of Pt nearest the fault, and is uncertain by about 0.6, from the reference alone. The other is from the fault's own stress, as each per cent changes the lattice by +0.058%, taken as alike along all axes.", "r2SCAN": -8.5, "its_parts": {"from_the_sites": -9.7, "from_the_lattice": 1.2}}, "relaxation_volume_at_the_reference_from_the_cell's_pressure_r2SCAN_ang3": 2.7, "clean_fault_r2SCAN": {"energy_mJ_per_m2": 163, "expansion_along_the_normal_ang": 0.04, "volume_for_each_site_ang3": 15.34}, "perfect_crystal_r2SCAN": {"space_group": "Fm-3m (225)", "unstrained_cell_to_which_the_indices_refer": {"a_ang": 3.942, "b_ang": 3.942, "c_ang": 3.942, "alpha": 90.0, "beta": 90.0, "gamma": 90.0}, "bulk_modulus_at_fixed_shape_and_sites_GPa": 271}, "structures_r2SCAN": {"about": "The atoms are those nearest the guest, in Å from it, with z along the fault's normal.", "cell_ang": [[8.361, -4.827, 0.0], [0.0, 9.655, 0.0], [0.0, 0.0, 36.49]], "at_a_height_of_0.0_ang": ["S 0.000 0.000 0.000", "Pt 2.244 0.367 -0.493", "Pt 0.804 -2.127 -0.493", "Pt -0.537 -1.313 1.851", "Pt 0.869 1.122 1.851", "Pt -1.956 1.129 1.826", "Pt 0.864 2.806 -0.492", "Pt -1.999 -2.151 -0.492", "Pt -0.543 -1.290 -2.770", "Pt 0.846 1.116 -2.770", "Pt 2.298 -1.327 1.865", "Pt -3.276 0.311 -0.470", "Pt -1.907 2.682 -0.470", "Pt -1.902 1.098 -2.717", "Pt 2.250 -1.299 -2.774", "Pt -3.322 -1.288 1.821", "Pt -0.545 3.521 1.821", "Pt 3.663 1.120 1.842", "Pt 0.862 -3.732 1.842", "Pt 3.659 -2.113 -0.466", "Pt 0.867 -0.501 4.139", "Pt -3.315 -1.286 -2.767", "Pt -0.544 3.514 -2.767", "Pt -1.931 -3.711 1.832", "Pt 2.248 3.527 1.832", "Pt -1.936 -0.486 4.112", "Pt -0.547 1.920 4.112", "Pt 3.644 1.119 -2.783", "Pt 0.853 -3.715 -2.783", "Pt 2.250 -4.449 -0.471"], "at_the_reference": ["S 0.000 0.000 0.000", "Pt 1.406 0.201 -1.859", "Pt 1.405 1.816 0.447", "Pt -1.406 0.201 -1.859", "Pt -1.405 1.816 0.447", "Pt 0.000 -2.238 -1.837", "Pt 0.000 0.982 2.746", "Pt 2.816 -0.630 0.456", "Pt -2.816 -0.630 0.456", "Pt 0.000 2.672 -1.878", "Pt -1.374 -2.979 0.439", "Pt 1.374 -2.979 0.439", "Pt -1.379 -1.405 2.684", "Pt 1.379 -1.405 2.684", "Pt -2.780 -2.226 -1.829", "Pt 2.780 -2.226 -1.829", "Pt 2.793 0.979 2.719", "Pt -2.793 0.979 2.719", "Pt 2.798 2.621 -1.849", "Pt -2.798 2.621 -1.849", "Pt 0.000 1.007 -4.144", "Pt 0.000 4.259 0.442", "Pt -1.391 -1.427 -4.122", "Pt 1.391 -1.427 -4.122", "Pt -1.389 3.409 2.728", "Pt 1.389 3.409 2.728", "Pt 0.000 -3.806 2.701", "Pt -2.759 4.204 0.440", "Pt 2.782 0.999 -4.114", "Pt -2.782 0.999 -4.114"]}, "notes_on_the_results": {"doubts": ["The guest lies 0.74 Å off its site at the reference, and not every direction was tried at each site. "]}, "run_times": ["r²SCAN relaxation of the perfect crystal, in the DFT code (1 atoms): 16 s on 8 vCPUs (AMD EPYC).", "r²SCAN relaxation of a fault, with single points of it and of the perfect crystal, in the DFT code, in which at least one calculation stopped for want of memory (16 atoms): 1,510 s on 16 vCPUs (Intel Xeon).", "a search of a guest's sites and forms on the learned potential PET-MAD (192 atoms): 138 s on 16 vCPUs (AMD EPYC).", "r²SCAN runs of the wide cell without a guest, in the DFT code (192 atoms): 130 s on 16 vCPUs (AMD EPYC).", "r²SCAN runs of the wide cell without a guest, in the DFT code (192 atoms): 38 s on one H100.", "r²SCAN relaxation and single point of a guest at one site, in the DFT code, 10 runs (192 atoms): 88 to 159 s each on one H100.", "PBEsol search for the perfect crystal's volume, in the DFT code (1 atoms): 5 s on 8 vCPUs (AMD EPYC).", "PBEsol single points on r²SCAN's structures, in the DFT code, 3 runs (192 atoms): 892 to 2,222 s each on 16 vCPUs (AMD EPYC).", "RPBE search for the perfect crystal's volume, in the DFT code (1 atoms): 5 s on 8 vCPUs (AMD EPYC).", "RPBE single points on r²SCAN's structures, in the DFT code, 3 runs (192 atoms): 38 to 47 s each on one H100."]}